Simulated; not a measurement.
{"formula": "Ba4SrAg5", "space_group": "P4/mmm", "property": "electric field gradients and quadrupole couplings", "method": {"name": "r²SCAN", "program": "dft", "known_error": "In our tests on 74 crystals, 83 quadrupole couplings of various elements lay typically 10% from the measured ones, and within 25% four times in five, though small ones can be far off."}, "notes": ["The gradients are for atoms at rest. Vzz is the tensor's principal value of largest size. A coupling is the size of eQVzz/h, for the isotope's tabulated quadrupole moment Q (Stone, IAEA, INDC(NDS)-0833, 2021). A site's number counts its element's sites in the structure's order."], "caution": "Some of these results are doubtful; see the notes after them.", "values": {"sites": {"Ba1": {"Vzz_1e21_V_per_m2": -1.92, "asymmetry": 0.0, "Vzz_axis": "along c (towards a neighbouring Sr)", "isotope": "137Ba", "quadrupole_coupling_size_MHz": 11.0, "highest_NQR_line_MHz": 5.49}, "Ba2": {"Vzz_1e21_V_per_m2": -0.76, "asymmetry": 0.0, "Vzz_axis": "along c", "isotope": "137Ba", "quadrupole_coupling_size_MHz": 4.36, "highest_NQR_line_MHz": 2.18}, "Sr": {"Vzz_1e21_V_per_m2": 3.54, "asymmetry": 0.0, "isotope": "87Sr", "quadrupole_coupling_size_MHz": 26.1, "highest_NQR_line_MHz": 4.35}, "Ag1": {"Vzz_1e21_V_per_m2": null}, "Ag2": {"Vzz_1e21_V_per_m2": -0.6, "asymmetry": 0.0}, "Ag3": {"Vzz_1e21_V_per_m2": null}}}, "structure": {"cell": {"a": 4.046, "c": 20.213}, "sites": [["Ba", "2g", 0, 0, 0.1951], ["Ba", "2g", 0, 0, 0.3983], ["Sr", "1a", 0, 0, 0], ["Ag", "1d", 0.5, 0.5, 0.5], ["Ag", "2h", 0.5, 0.5, 0.0878], ["Ag", "2h", 0.5, 0.5, 0.297]], "relaxed_in": "r²SCAN", "starting_structure": "a calculated one from the Alexandria database"}, "ground_state": {"method": "r²SCAN", "program": "dft", "energy_above_hull_meV_per_atom": 45, "magnetic_order": "none"}, "notes_on_the_results": {"notes": ["In 10²¹ V/m², Vzz comes out as +0.04 (asymmetry 0.00) at Ag1 and +0.32 (asymmetry 0.00) at Ag3. That isn't given as a value, since it changes much with the k-points.", "At Ba2, a coarser mesh of k-points changes the gradient by 8%.", "At Sr and Ag2, a coarser mesh of k-points may change the gradient by up to a quarter, or by 0.04 × 10²¹ V/m² where it is small."]}, "run_times": {"this_property": ["r²SCAN single point with electric field gradients, 2 runs (10 atoms): 13 s (576 k-points) and 25 s (1,176 k-points) on 16 vCPUs (AMD EPYC)."]}}